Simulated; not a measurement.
{"formula": "Ba2CdThTe5", "space_group": "Cmc2_1", "property": "relaxed structure and formation energy", "method": {"name": "r²SCAN+rVV10", "program": "our DFT code"}, "notes": ["A learned potential took the relaxation's first steps, and DFT finished it. No distortion of lower symmetry was looked for, except any that an order of spins or orbitals brings, so the crystal may be unstable against one.", "The values with spin–orbit coupling rest on a further run, with no atom moved. All the others leave it out. In our tests on ThN and ThTe, the coupling raised the formation energy by 0.01 eV per atom in our DFT code, but by 0.06 and 0.03 in VASP.", "The hull is built from a list of measured and predicted phases of these elements, in the same method. Most of those were relaxed by a learned potential and then loosely by DFT, which in a few left the potential's cell as it was.", "In our tests the cohesive energies of Th to Cm missed by up to 1 eV per atom.", "A label such as Ba1 counts that element's sites, in the structure's order.", "The formation energy is relative to bcc Ba, hcp Cd, fcc Th and trigonal Te.", "Our list of phases has no other structure of this formula, so none was compared.", "Thorium has no stable isotope, so this crystal is radioactive.", "Without spin–orbit coupling, a narrow gap in r²SCAN+rVV10 of a compound of Sb, Te, Hg or Tl can be too wide as well as too narrow.", "With spin–orbit coupling a gap in r²SCAN+rVV10 is usually too narrow, so it needn't be nearer the real one than the gap without."], "caution": "Some of these results are doubtful; see the notes after them.", "structure": {"cell": {"a": 4.649, "b": 20.083, "c": 14.196}, "sites": [["Ba", "4a", 0, 0.1117, 0], ["Ba", "4a", 0, 0.1233, 0.3683], ["Cd", "4a", 0, 0.4474, 0.2426], ["Th", "4a", 0, 0.205, 0.6703], ["Te", "4a", 0, 0.0508, 0.6299], ["Te", "4a", 0, 0.29, 0.0219], ["Te", "4a", 0, 0.3057, 0.3225], ["Te", "4a", 0, 0.3579, 0.6813], ["Te", "4a", 0, 0.4972, 0.919]], "relaxed_in": "r²SCAN+rVV10", "before_relaxation": {"source": "a calculated one from the Alexandria database", "space_group": "Cmc2_1", "cell": {"a": 4.674, "b": 20.439, "c": 14.351}, "sites": [["Ba", "4a", 0, 0.1114, 0], ["Ba", "4a", 0, 0.1237, 0.3676], ["Cd", "4a", 0, 0.4446, 0.2394], ["Th", "4a", 0, 0.2054, 0.6681], ["Te", "4a", 0, 0.0536, 0.6247], ["Te", "4a", 0, 0.2886, 0.021], ["Te", "4a", 0, 0.3051, 0.319], ["Te", "4a", 0, 0.3563, 0.6804], ["Te", "4a", 0, 0.4981, 0.9147]]}}, "values": {"formation_energy_eV_per_atom": -1.552, "energy_above_hull_meV_per_atom": 0, "cohesive_energy_eV_per_atom": 4.29, "band_gap_eV": 1.16, "gap_is_direct": false, "least_direct_gap_eV": 1.25, "density_g_per_cm3": 6.3, "volume_Å3_per_atom": 36.81, "magnetic_order": "none", "formation_energy_with_spin_orbit_eV_per_atom": -1.547, "band_gap_with_spin_orbit_eV": 0.95, "least_direct_gap_with_spin_orbit_eV": 1.05, "dimensions_of_bonding": 3, "is_polar": true, "nearest_neighbours_Å": {"Cd–Te": 2.74, "Th–Te": 3.08, "Ba–Te": 3.43}, "neighbours": {"Ba1 and Ba2": "8 Te at 3.43 to 3.99 Å", "Cd": "4 Te (1 at 2.74, 2 at 2.82 and 1 at 3.06 Å) [CdTe₄, with angles of 92, 103, 111 and 121°]", "Th": "6 Te at 3.08 to 3.18 Å [ThTe₆ octahedron, angles 85 to 96°]", "Te1": "2 Cd at 2.82 Å (111° apart), 1 Th at 3.15 Å and 2 Ba at 3.75 and 3.99 Å", "Te2": "2 Th at 3.14 Å (96° apart) and 3 Ba (1 at 3.59 and 2 at 3.63 Å)", "Te3": "1 Cd at 3.06 Å, 2 Th at 3.18 Å and 3 Ba (1 at 3.72 and 2 at 3.81 Å)", "Te4": "1 Th at 3.08 Å and 4 Ba (2 at 3.52 and 2 at 3.55 Å)", "Te5": "1 Cd at 2.74 Å and 4 Ba (2 at 3.43 and 2 at 3.47 Å)"}, "shortest_distances_of_other_pairs_Å": {"Cd–Th": 3.98}, "lowest_mixture_of_other_formulas": [{"formula": "Ba2CdTe3", "space_group": "Pnma", "share_of_atoms": 0.5, "formation_energy_eV_per_atom": -1.588, "structure_is_from": "the Materials Project"}, {"formula": "BaTh2Te5", "space_group": "I4/mcm", "share_of_atoms": 0.444, "formation_energy_eV_per_atom": -1.627, "structure_is_by_analogy": true}, {"formula": "CdTe", "space_group": "F-43m", "share_of_atoms": 0.056, "formation_energy_eV_per_atom": -0.517, "structure_is_from": "the Materials Project"}], "energy_above_that_mixture_meV_per_atom": -6}, "notes_on_the_results": {"notes": ["Through its 8 Te, Ba1 shares faces with 3 Ba, edges with 3 Ba, 2 Cd and 3 Th, and corners with 4 Ba, 2 Cd and 3 Th. Through its 8 Te, Ba2 shares faces with 3 Ba and 1 Th, edges with 3 Ba and 2 Th, and corners with 4 Ba, 5 Cd and 2 Th. Through its 4 Te, Cd shares edges with 2 Ba and 2 Th, and corners with 7 Ba and 2 Cd (Cd–Te–Cd 111°). Through its 6 Te, Th shares a face with 1 Ba, edges with 5 Ba, 2 Cd and 2 Th, and corners with 5 Ba.", "No moments survive from a start with parallel spins.", "The band gap is indirect, from Γ to the zone-boundary point k = (0, 1, 0). The least direct gap lies at the zone-boundary point k = (0, 1, 0). Here k is in the reciprocal axes of the conventional cell.", "Its band edges weren't searched for again with spin–orbit coupling, so its gap with that may be too wide."], "on_the_method": {"known_error": "On compounds with a large volume per atom in our tests, it missed measured formation enthalpies by 0.06 eV per atom and volumes by 1.7% on average. Its competing phases and elements may have used any of our builds. Put on one zero, their energies agreed within 0.13 meV per atom in nine of ten, but about one magnetic run in fifty ended in another state."}}, "run_times": {"relaxation_and_ground_state": ["The learned potential PET-MAD, first guess at the structure, which DFT may not use (18 atoms): 7 s on 4 vCPUs (AMD EPYC).", "Our DFT code, r²SCAN+rVV10 single point, 2 runs (18 atoms): 32 s (10 k-points) and 80 s (20 k-points, spin-polarised) on 4 vCPUs (Intel Xeon).", "Our DFT code, r²SCAN+rVV10 relaxation, 2 runs (18 atoms): 31 s (81 k-points, 2 steps) and 74 s (20 k-points, 8 steps) on 16 vCPUs (Intel Xeon).", "Our DFT code, r²SCAN+rVV10 single point with band energies, 2 runs (18 atoms, 20 k-points): 17 s (bands at 10 k-points) and 22 s (bands at 27 k-points) on 16 vCPUs (Intel Xeon).", "Our DFT code, r²SCAN+rVV10+SOC single point with band energies (18 atoms, 10 k-points, bands at 10 k-points): 60 s on 16 vCPUs (Intel Xeon).", "Together these used 62 vCPU-minutes."]}}